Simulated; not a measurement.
{"material": "Pm-3m HoMg(110) on Fd-3m PrPt₂(110)", "family": "joints between two conductors", "design": {"substrate": "PrPt2", "film": "HoMg", "fit": 1}, "method": "One abrupt interface between two stoichiometric slabs in vacuum, at 0 K, with the film strained to the substrate. Indices are on the axes of each space group's standard setting. Each crystal was relaxed beforehand in r²SCAN+rVV10 in VASP. The learned potential PET-MAD ranked its faces and endings, and with D3 chose the arrangement, and but for magnetic metals and some other magnets set the film's thinning and inner displacements and each slab's far face, which DFT holds as they are. r²SCAN+rVV10 in our DFT code (PAW, 480 eV, dipole correction) relaxed up to 6 Å on each side of the interface, and the same atoms of each slab alone, for up to three pairs of endings. The values are those of the pair with the highest work of separation less the cost of its two cuts, which is the potential's less what the bare slabs gain in DFT.", "check_against_measurements": {"summary": "The works were compared with published values for 30 pairs. The 6 pairs of solid elements, whose values rest on estimated surface energies, were 0.27 J/m² off (root mean square), but the 24 of a metal on a carbide, nitride or boride, mostly measured as liquid drops and then raised by 28% (the median by which the solid metals' calculated surface energies exceed their liquids' measured surface tensions), were 1.3 J/m² too high on average, and their differences hardly beat predicting none (1.15 against 1.26 J/m²). The work functions of 41 faces, nearly all of elements, were 0.31 eV off, and 0.11 eV too low on average. Works between other compounds, and the distance, are unchecked. About a fifth of the library was added after this comparison: most of its magnets, ordered alloys and semimetals, every crystal of over 24 atoms, and those with Pr, Nd or a noble gas.", "properties": {"work of separation": {"bar": "missed, with an error in a change of 1.18 J/m², against a bar of 0.45 and 1.44 for predicting no change", "least_change_taken_as_resolved": "1.45 J/m²"}, "contact potential": {"bar": "missed, with an error in a change of 0.41 eV, against a bar of 0.30 and 0.82 for predicting no change", "least_change_taken_as_resolved": "0.45 eV"}}}, "known_limit": "Where our DFT code holds a lanthanide's 4f shell in the core, it uses pslibrary's PAW files with an added f projector. That projector was set by agreement with VASP, so a repeat in VASP isn't wholly independent.", "warnings": ["The 4f electrons of Pr and Ho are held in the core, as for a trivalent atom, by pslibrary's PAW files with an added f projector that was set by agreement with VASP.", "Nothing tests how far the two crystals would react in time, or whether this interface could be grown. Other faces, endings or oxygen contents can give very different values."], "caution": "Some of these results are doubtful; see the notes after them.", "substrate": {"formula": "PrPt2", "space_group": "Fd-3m", "lattice_lengths_A": [7.769, 7.769, 7.769], "face": "(110)", "cells_in_the_ending": 1, "outer_planes_before_relaxing": "Pt₂, Pr₂Pt₂ at 1.4 Å, Pt₂ at 2.7 Å", "on_the_relaxed_bare_face": "each element's outermost atom lies at a depth of 0.0 Å for Pr and 0.3 Å for Pt", "bare_work_function_eV": 3.55}, "film": {"formula": "HoMg", "space_group": "Pm-3m", "lattice_lengths_A": [3.764, 3.764, 3.764], "face": "(110)", "cells_in_the_ending": 1, "outer_planes_before_relaxing": "HoMg, HoMg at 2.7 Å", "on_the_relaxed_bare_face": "each element's outermost atom lies at a depth of 0.0 Å for Mg and 0.3 Å for Ho", "note": "The lattice lengths are the unstrained crystal's, and the bare levels the strained film's.", "bare_work_function_eV": 3.64}, "fit": "2 cells of HoMg(110) on 1 of PrPt₂(110), with [1-10] along [1-10], in 42.7 Å² and 50 atoms; the film is strained by +3.2% and +3.2% in the plane and −1.3% along its normal", "values": {"work_of_separation_J_per_m2": 3.23, "shortest_distance_across_A": 2.58, "contact_potential_eV": 0.09}, "standard_errors": {}, "definitions": {"work_of_separation_J_per_m2": "The energy to part the interface into two relaxed slabs, with the film still strained.", "shortest_distance_across_A": "The shortest distance between an atom of the substrate and one of the film.", "contact_potential_eV": "The film's work function less the substrate's, on the bare faces that join."}, "search": ["the learned potential PET-MAD, with D3's dispersion, relaxed 30 placings of 3 pairs of endings, and has a work of separation of 3.05 J/m² for this one", "PrPt₂ ends, before relaxing and in one cell of its face, in Pt₂, Pr₂Pt₂ at 1.4 Å, Pt₂ at 2.7 Å", "HoMg ends, before relaxing and in one cell of its face, in HoMg, HoMg at 2.7 Å", "the potential has no spin, and was given La in place of Pr and Y in place of Ho"], "other_endings": ["in the same DFT with PrPt₂ ending in Pt, Pr₂Pt₂ at 1.4 Å, Pt₂ at 2.7 Å (the cut goes through a plane of Pt₂, and leaves it partly filled, with Pt), which ranks 0.32 J/m² behind: contact potential −0.30 eV and work of separation 2.88 J/m², with a bare work function of 3.94 eV for PrPt₂ and Mg–Pt nearest across (its joined cell's furthest atom, of Ho, moved 0.66 Å)", "in the same DFT with PrPt₂ ending in Pr₂Pt₂, Pt₂ at 1.4 Å, Pr₂Pt₂ at 2.7 Å, which ranks 0.96 J/m² behind: contact potential +0.65 eV and work of separation 2.31 J/m², with a bare work function of 2.99 eV for PrPt₂ and Mg–Pt nearest across (its joined cell's furthest atom, of Ho, moved 0.59 Å)"], "bonding": "shortest distance across 2.58 Å (Mg–Pt, the film's atom first); contacts within 1.17 times their covalent radii and 0.7 Å of both atoms' shortest: Mg–Pt 4.7 per nm² at 2.58 Å, Ho–Pt 11.7 per nm² at 2.81–2.87 Å", "structure": {"cell_A": [[5.493, 0.0, 0.0], [0.0, 7.769, 0.0], [0.0, 0.0, 38.4]], "symbols": "Pr Pr Pt Pt Pt Pt Pr Pr Pt Pt Pt Pt Pr Pr Pt Pt Pt Pt Pr Pr Pt Pt Pt Pt Pr Pr Pt Pt Pt Pt Ho Mg Ho Mg Ho Mg Ho Mg Ho Mg Ho Mg Ho Mg Ho Mg Ho Mg Ho Mg", "substrate_atoms": 30, "positions_from_the_learned_potential_A": [[0.0, 6.05, 6.62], [2.74, 3.68, 6.63], [4.13, 0.97, 7.15], [1.38, 0.97, 7.14], [2.75, 6.51, 7.8], [5.49, 3.21, 7.8], [2.75, 2.01, 9.6], [0.01, 7.7, 9.6], [1.38, 4.85, 9.46], [4.13, 4.86, 9.46], [0.0, 2.94, 10.88], [2.75, 6.77, 10.89], [0.0, 5.83, 12.28], [2.75, 3.88, 12.28], [4.12, 0.97, 12.28], [1.37, 0.97, 12.28], [2.75, 6.8, 13.65], [0.0, 2.91, 13.65], [2.74, 1.98, 15.06], [5.47, 7.74, 15.06], [1.38, 4.85, 15.05], [4.12, 4.86, 15.05], [5.49, 2.93, 16.4], [2.74, 6.78, 16.4], [5.41, 5.95, 17.96], [2.83, 3.76, 17.98], [4.12, 0.96, 17.84], [1.37, 0.97, 17.73], [2.56, 6.62, 19.14], [0.19, 3.09, 19.14], [1.37, 0.96, 31.62], [4.12, 2.9, 31.78], [4.12, 0.96, 29.15], [1.38, 2.9, 29.07], [1.37, 0.96, 26.46], [4.12, 2.9, 26.46], [4.12, 0.95, 23.85], [1.37, 2.8, 23.72], [1.36, 0.96, 20.63], [4.18, 2.91, 21.25], [1.37, 4.84, 31.62], [4.12, 6.79, 31.78], [4.12, 4.84, 29.15], [1.38, 6.78, 29.07], [1.37, 4.84, 26.46], [4.12, 6.78, 26.46], [4.12, 4.84, 23.9], [1.39, 6.88, 23.72], [1.36, 4.85, 21.12], [4.04, 6.77, 21.25]], "relaxed_positions_A": [[0.0, 6.05, 6.62], [2.74, 3.68, 6.63], [4.13, 0.97, 7.15], [1.38, 0.97, 7.14], [2.75, 6.51, 7.8], [5.49, 3.21, 7.8], [2.75, 2.01, 9.6], [0.01, 7.7, 9.6], [1.38, 4.85, 9.46], [4.13, 4.86, 9.46], [0.0, 2.94, 10.88], [2.75, 6.77, 10.89], [0.0, 5.83, 12.28], [2.75, 3.88, 12.28], [4.12, 0.97, 12.28], [1.37, 0.97, 12.28], [2.75, 6.8, 13.65], [0.0, 2.91, 13.65], [2.76, 1.96, 15.04], [5.48, 7.76, 15.03], [1.37, 4.86, 15.02], [4.12, 4.86, 15.02], [5.49, 2.93, 16.36], [2.75, 6.78, 16.36], [5.43, 5.96, 17.88], [2.81, 3.75, 17.89], [4.12, 0.97, 17.81], [1.37, 0.97, 17.69], [2.55, 6.63, 19.08], [0.19, 3.07, 19.08], [1.38, 0.96, 31.49], [4.13, 2.9, 31.65], [4.12, 0.96, 29.02], [1.38, 2.9, 28.94], [1.38, 0.96, 26.33], [4.12, 2.9, 26.33], [4.12, 0.96, 23.76], [1.39, 2.83, 23.61], [1.37, 0.96, 20.52], [4.14, 2.87, 21.14], [1.38, 4.84, 31.49], [4.13, 6.79, 31.65], [4.12, 4.84, 29.02], [1.38, 6.79, 28.94], [1.38, 4.84, 26.33], [4.12, 6.79, 26.33], [4.12, 4.84, 23.79], [1.36, 6.86, 23.61], [1.37, 4.85, 20.99], [4.09, 6.82, 21.14]], "largest_force_eV_per_A": 0.017}, "notes_on_the_results": {"warnings": ["Alone, the slab of PrPt₂ has rearranged, moving an atom of Pr by 1.6 Å. Its bare levels are that slab's, and the work is measured against it."]}, "run_times": ["structure search with the learned potential PET-MAD and D3 (50 atoms): 203 s on 16 vCPUs (AMD EPYC).", "r²SCAN+rVV10 relaxation of a slab in our DFT code, 7 runs (20 to 50 atoms): 26 to 190 s each on 16 vCPUs (AMD EPYC, Intel Xeon).", "r²SCAN+rVV10 single point of a slab in our DFT code, 7 runs (20 to 50 atoms): 39 to 210 s each on 16 vCPUs (AMD EPYC, Intel Xeon)."]}